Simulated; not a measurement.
{"formula": "CaIr2Si2", "space_group": "P4/nmm", "property": "Bader charges", "method": {"name": "r²SCAN, with Bader's analysis of the density", "program": "our DFT code", "known_error": "In our tests on over 100 crystals, our DFT code's and VASP's mean charges of an element differed by 0.01 e in the median, and by about 0.3 e at most, in perchlorates, where our DFT code's match a calculation with all the electrons."}, "notes": ["Sites are numbered by element in the order of the structure's list, and are given only where an element's atoms differ by 0.05 e or more.", "A Bader charge is not an oxidation state: in a salt it's usually smaller, and in an alloy it also counts how the atoms share the space.", "Our own script averages the atoms' charges, and gives any maximum of the density on a bond between two like atoms of a non-metal or metalloid to those atoms.", "Electrons between the atoms, as in an electride, count as an atom's unless the density has a maximum there.", "The values leave out spin–orbit coupling."], "structure": {"origin_choice": 2, "cell": {"a": 4.104, "c": 9.933}, "sites": [["Ca", "2c", 0.25, 0.25, 0.251], ["Ir", "2a", 0.75, 0.25, 0], ["Ir", "2c", 0.25, 0.25, 0.6284], ["Si", "2b", 0.75, 0.25, 0.5], ["Si", "2c", 0.25, 0.25, 0.8737]], "relaxed_in": "r²SCAN", "starting_structure": "a calculated one, made by putting other elements into a structure from the Materials Project or the Crystallography Open Database and relaxing it with the learned potential PET-OMat"}, "values": {"mean_charges_e": {"Ca": 1.43, "Ir": -1.88, "Si": 1.16}, "charges_of_unlike_sites_e": {"Ir1": -1.51, "Ir2": -2.24, "Si1": 1.21, "Si2": 1.11}, "mean_basin_volumes_Å3": {"Ca": 12.4, "Ir": 24.6, "Si": 11.0}}, "ground_state": {"method": "r²SCAN", "program": "our DFT code", "energy_above_hull_meV_per_atom": 53, "magnetic_order": "none"}, "notes_on_the_results": {"notes": ["The remaining notes are on the crystal's structure and ground state.", "The crystal lies 53 meV per atom above another structure of this formula, one built by analogy with a form of CaRh₂Si₂, in space group I4/mmm."]}, "run_times": {"this_property": ["Our DFT code, r²SCAN single point with Bader charges (10 atoms, 576 k-points): 31 s on 4 vCPUs (AMD EPYC)."]}}